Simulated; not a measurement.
{"series": "Nb in the voids of amorphous conductors", "what_changes": "the host", "about": "These values are gathered from the members' own records, and the series may have further members that aren't given here. A pair of members is compared in the methods that have both. The methods disagree on it if two put it in opposite orders, each by more than any stated margin, and it's otherwise too close to tell if one is within that margin. Signs are counted likewise. A percentage is null where the mean size is within the margin. Agreement between methods doesn't show that they're right.", "quantities": [{"quantity": "the mean solution energy of an extra atom that was put into a void, against its element, in eV", "methods_and_checks": [{"for": ["amorphous Al₆₀Ti₄₀", "amorphous Co₅₀Ta₅₀", "amorphous Co₅₀Zr₅₀", "amorphous Co₅₅W₄₅", "amorphous Cu₅₀Ta₅₀", "amorphous Cu₅₀Zr₅₀", "amorphous Ir₄₅Ta₅₅", "amorphous Ni₅₀Ta₅₀", "amorphous Ni₅₀Zr₅₀", "amorphous Ni₅₅W₄₅", "amorphous Ni₆₀Nb₄₀", "amorphous Ru₅₀Ta₅₀", "amorphous Ru₅₀Ti₅₀", "amorphous Ru₅₀Zr₅₀", "amorphous Ti₆₀Ni₄₀"], "about": "Plane-wave PAW DFT, on paths that a learned potential proposed, in cells of 100 to 120 atoms that learned potentials quenched. The other methods are single points on them, and PBEsol's and RPBE's are scaled to their own volumes. This missed its check. In 16 scored cases in glasses of metals alone, the main method's mean barrier was on average 48% from the measured activation energy of diffusion (Hahn et al., 1987; Dörner and Mehrer, 1991; Sharma et al., 1994; Faupel et al., 2003; Rigoni et al., 2024), and too low in all, where our mark was 20%. So these single hops' barriers and rates shouldn't be taken for those of long-range diffusion. Changes between guests in one glass were off by a mean of 0.18 eV, or 65% of their measured size, and 8 of the 8 over 0.3 eV had the right sign. Ag's mean barrier in CuZr was 32% over a doubtful measurement that we had set aside beforehand. No solution energy was checked. Sites differ, so in nitrides and carbides a case's mean solution energy has a standard error of about 0.24 eV (34% of its typical size), and its mean barrier one of 0.23 eV (18%). In other hosts those are 0.16 eV (26%) and 0.18 eV (16%)."}, {"for": ["amorphous Co₂₀Fe₆₀B₂₀", "amorphous Co₆₉W₁₄P₁₇", "amorphous Ni₈₀P₂₀", "amorphous Pd₈₀Si₂₀", "amorphous Ru₇₂B₂₈", "amorphous Ru₈₀P₂₀"], "about": "Plane-wave PAW DFT, on paths that a learned potential proposed, in cells of 100 to 120 atoms that learned potentials quenched. The other methods are single points on them, and PBEsol's and RPBE's are scaled to their own volumes. This missed its check. In 16 scored cases in Pd–Cu–Si and Fe–Ni–B glasses, the main method's mean barrier was on average 58% from the measured activation energy of diffusion (as tabulated by Faupel et al., Rev. Mod. Phys., 2003), and too low in all, where our mark was 25%. So these single hops' barriers and rates shouldn't be taken for those of long-range diffusion. Changes between guests in one glass were off by a mean of 0.84 eV, or 95% of their measured size, and 29 of the 45 over 0.3 eV had the right sign. No solution energy was checked. Sites differ, so in nitrides and carbides a case's mean solution energy has a standard error of about 0.24 eV (34% of its typical size), and its mean barrier one of 0.23 eV (18%). In other hosts those are 0.16 eV (26%) and 0.18 eV (16%)."}, {"for": ["amorphous Hf₄₁Si₁₁N₄₈", "amorphous MoN", "amorphous Mo₂C", "amorphous Mo₃₆Si₁₈N₄₆", "amorphous NbN", "amorphous Ru₃₇Ta₃₇N₂₆", "amorphous Ru₄₆W₂₈N₂₆", "amorphous TaB₂", "amorphous TaC", "amorphous TaN", "amorphous Ta₂N", "amorphous Ta₃₆Si₁₄N₅₀", "amorphous Ta₃₉Al₁₄N₄₇", "amorphous Ta₄N", "amorphous Ta₄N₅", "amorphous Ta₄₀W₃₅Si₂₅", "amorphous Ta₅₀N₃₂O₁₈", "amorphous Ta₅₀Si₂₀N₃₀", "amorphous Ta₇₅Si₂₅", "amorphous TiB₂", "amorphous TiN", "amorphous TiSi", "amorphous Ti₃₅Al₁₅N₅₀", "amorphous Ti₃₅Si₂₂N₄₃", "amorphous Ti₃₇Al₂₇C₃₆", "amorphous Ti₃₈B₂₅N₃₇", "amorphous Ti₄₂C₁₇N₄₁", "amorphous Ti₄₂Si₈N₅₀", "amorphous Ti₄₇N₃₃O₂₀", "amorphous VN", "amorphous WN", "amorphous WSi₂", "amorphous W₂C", "amorphous W₂N", "amorphous W₃₆Si₁₄N₅₀", "amorphous W₃₉Si₂₃N₃₈", "amorphous W₄N", "amorphous W₅₀Si₂₀N₃₀", "amorphous W₆₄B₂₀N₁₆", "amorphous ZrB₂", "amorphous Zr₄₁Si₁₁N₄₈"], "about": "Plane-wave PAW DFT, on paths that a learned potential proposed, in cells of 100 to 120 atoms that learned potentials quenched. The other methods are single points on them, and PBEsol's and RPBE's are scaled to their own volumes. This missed its check. It rests on three loose measurements of Cu's activation energy, with a mark of 25% on average. The last probably includes the energy of solution, and our mean top over the element is 58% under it. We found no value that we could use for amorphous Ta–N, Ta–Si–N, Ti–Si–N, W–N or a carbide. In 32 scored cases in metallic glasses the same barrier was on average 53% off, and too low in all. So these single hops' barriers and rates shouldn't be taken for those of long-range diffusion. No solution energy was checked. Sites differ, so in nitrides and carbides a case's mean solution energy has a standard error of about 0.24 eV (34% of its typical size), and its mean barrier one of 0.23 eV (18%). In other hosts those are 0.16 eV (26%) and 0.18 eV (16%)."}]}, {"quantity": "the mean barrier of the lowest single hop that was found from where it came to rest, in eV", "methods_and_checks": [{"for": ["amorphous Al₆₀Ti₄₀", "amorphous Co₅₀Ta₅₀", "amorphous Co₅₀Zr₅₀", "amorphous Co₅₅W₄₅", "amorphous Cu₅₀Ta₅₀", "amorphous Cu₅₀Zr₅₀", "amorphous Ir₄₅Ta₅₅", "amorphous Ni₅₀Ta₅₀", "amorphous Ni₅₀Zr₅₀", "amorphous Ni₅₅W₄₅", "amorphous Ni₆₀Nb₄₀", "amorphous Ru₅₀Ta₅₀", "amorphous Ru₅₀Ti₅₀", "amorphous Ru₅₀Zr₅₀", "amorphous Ti₆₀Ni₄₀"], "about": "Plane-wave PAW DFT, on paths that a learned potential proposed, in cells of 100 to 120 atoms that learned potentials quenched. The other methods are single points on them, and PBEsol's and RPBE's are scaled to their own volumes. This missed its check. In 16 scored cases in glasses of metals alone, the main method's mean barrier was on average 48% from the measured activation energy of diffusion (Hahn et al., 1987; Dörner and Mehrer, 1991; Sharma et al., 1994; Faupel et al., 2003; Rigoni et al., 2024), and too low in all, where our mark was 20%. So these single hops' barriers and rates shouldn't be taken for those of long-range diffusion. Changes between guests in one glass were off by a mean of 0.18 eV, or 65% of their measured size, and 8 of the 8 over 0.3 eV had the right sign. Ag's mean barrier in CuZr was 32% over a doubtful measurement that we had set aside beforehand. No solution energy was checked. Sites differ, so in nitrides and carbides a case's mean solution energy has a standard error of about 0.24 eV (34% of its typical size), and its mean barrier one of 0.23 eV (18%). In other hosts those are 0.16 eV (26%) and 0.18 eV (16%)."}, {"for": ["amorphous Co₂₀Fe₆₀B₂₀", "amorphous Co₆₉W₁₄P₁₇", "amorphous Ni₈₀P₂₀", "amorphous Pd₈₀Si₂₀", "amorphous Ru₇₂B₂₈", "amorphous Ru₈₀P₂₀"], "about": "Plane-wave PAW DFT, on paths that a learned potential proposed, in cells of 100 to 120 atoms that learned potentials quenched. The other methods are single points on them, and PBEsol's and RPBE's are scaled to their own volumes. This missed its check. In 16 scored cases in Pd–Cu–Si and Fe–Ni–B glasses, the main method's mean barrier was on average 58% from the measured activation energy of diffusion (as tabulated by Faupel et al., Rev. Mod. Phys., 2003), and too low in all, where our mark was 25%. So these single hops' barriers and rates shouldn't be taken for those of long-range diffusion. Changes between guests in one glass were off by a mean of 0.84 eV, or 95% of their measured size, and 29 of the 45 over 0.3 eV had the right sign. No solution energy was checked. Sites differ, so in nitrides and carbides a case's mean solution energy has a standard error of about 0.24 eV (34% of its typical size), and its mean barrier one of 0.23 eV (18%). In other hosts those are 0.16 eV (26%) and 0.18 eV (16%)."}, {"for": ["amorphous Hf₄₁Si₁₁N₄₈", "amorphous MoN", "amorphous Mo₂C", "amorphous Mo₃₆Si₁₈N₄₆", "amorphous NbN", "amorphous Ru₃₇Ta₃₇N₂₆", "amorphous Ru₄₆W₂₈N₂₆", "amorphous TaB₂", "amorphous TaC", "amorphous TaN", "amorphous Ta₂N", "amorphous Ta₃₆Si₁₄N₅₀", "amorphous Ta₃₉Al₁₄N₄₇", "amorphous Ta₄N", "amorphous Ta₄N₅", "amorphous Ta₄₀W₃₅Si₂₅", "amorphous Ta₅₀N₃₂O₁₈", "amorphous Ta₅₀Si₂₀N₃₀", "amorphous Ta₇₅Si₂₅", "amorphous TiB₂", "amorphous TiN", "amorphous TiSi", "amorphous Ti₃₅Al₁₅N₅₀", "amorphous Ti₃₅Si₂₂N₄₃", "amorphous Ti₃₇Al₂₇C₃₆", "amorphous Ti₃₈B₂₅N₃₇", "amorphous Ti₄₂C₁₇N₄₁", "amorphous Ti₄₂Si₈N₅₀", "amorphous Ti₄₇N₃₃O₂₀", "amorphous VN", "amorphous WN", "amorphous WSi₂", "amorphous W₂C", "amorphous W₂N", "amorphous W₃₆Si₁₄N₅₀", "amorphous W₃₉Si₂₃N₃₈", "amorphous W₄N", "amorphous W₅₀Si₂₀N₃₀", "amorphous W₆₄B₂₀N₁₆", "amorphous ZrB₂", "amorphous Zr₄₁Si₁₁N₄₈"], "about": "Plane-wave PAW DFT, on paths that a learned potential proposed, in cells of 100 to 120 atoms that learned potentials quenched. The other methods are single points on them, and PBEsol's and RPBE's are scaled to their own volumes. This missed its check. It rests on three loose measurements of Cu's activation energy, with a mark of 25% on average. The last probably includes the energy of solution, and our mean top over the element is 58% under it. We found no value that we could use for amorphous Ta–N, Ta–Si–N, Ti–Si–N, W–N or a carbide. In 32 scored cases in metallic glasses the same barrier was on average 53% off, and too low in all. So these single hops' barriers and rates shouldn't be taken for those of long-range diffusion. No solution energy was checked. Sites differ, so in nitrides and carbides a case's mean solution energy has a standard error of about 0.24 eV (34% of its typical size), and its mean barrier one of 0.23 eV (18%). In other hosts those are 0.16 eV (26%) and 0.18 eV (16%)."}], "members": [{"member": "amorphous Al₆₀Ti₄₀"}, {"member": "amorphous Co₂₀Fe₆₀B₂₀"}, {"member": "amorphous Co₅₀Ta₅₀"}, {"member": "amorphous Co₅₀Zr₅₀"}, {"member": "amorphous Co₅₅W₄₅"}, {"member": "amorphous Co₆₉W₁₄P₁₇"}, {"member": "amorphous Cu₅₀Ta₅₀", "note": "In 5 of 6 places it took a host atom's site. Its record has doubts on 1 of 6 places.", "r²SCAN": 1.44, "PBEsol": 1.37, "RPBE": 1.24}, {"member": "amorphous Cu₅₀Zr₅₀", "note": "In 1 of 6 places it took a host atom's site. Its record has doubts on 1 of 6 places.", "PBEsol": 0.75, "RPBE": 0.69}, {"member": "amorphous Hf₄₁Si₁₁N₄₈", "r²SCAN": 1.45, "PBEsol": 1.44, "RPBE": 1.31}, {"member": "amorphous Ir₄₅Ta₅₅", "note": "In 3 of 6 places it took a host atom's site.", "PBEsol": 1.69, "RPBE": 1.55}, {"member": "amorphous MoN", "note": "Its record has doubts on 1 of 6 places.", "r²SCAN": 1.48, "PBEsol": 1.67, "RPBE": 1.42}, {"member": "amorphous Mo₂C", "note": "In 1 of 6 places it took a host atom's site.", "r²SCAN": 2.6, "PBEsol": 2.66, "RPBE": 2.49}, {"member": "amorphous Mo₃₆Si₁₈N₄₆"}, {"member": "amorphous NbN", "note": "In 1 of 6 places it took a host atom's site. Its record has doubts on 3 of 6 places.", "r²SCAN": 1.99, "PBEsol": 1.96, "RPBE": 1.78}, {"member": "amorphous Ni₅₀Ta₅₀", "note": "In 5 of 6 places it took a host atom's site. Its record has doubts on 2 of 6 places.", "r²SCAN": 1.55, "PBEsol": 1.51, "RPBE": 1.38}, {"member": "amorphous Ni₅₀Zr₅₀", "note": "In 2 of 6 places it took a host atom's site.", "r²SCAN": 1.02, "PBEsol": 0.9, "RPBE": 0.88}, {"member": "amorphous Ni₅₅W₄₅", "note": "In 6 of 6 places it took a host atom's site. Its record has doubts on 1 of 6 places.", "r²SCAN": 2.93, "PBEsol": 2.95, "RPBE": 2.67}, {"member": "amorphous Ni₆₀Nb₄₀", "note": "In 6 of 6 places it took a host atom's site.", "r²SCAN": 1.68, "PBEsol": 1.7, "RPBE": 1.55}, {"member": "amorphous Ni₈₀P₂₀"}, {"member": "amorphous Pd₈₀Si₂₀", "note": "In 3 of 6 places it took a host atom's site. Its record has doubts on 1 of 6 places.", "r²SCAN": 0.97, "PBEsol": 1.12, "RPBE": 0.87}, {"member": "amorphous Ru₃₇Ta₃₇N₂₆", "note": "In 1 of 6 places it took a host atom's site.", "r²SCAN": 1.76, "PBEsol": 1.8, "RPBE": 1.65}, {"member": "amorphous Ru₄₆W₂₈N₂₆", "note": "In 1 of 6 places it took a host atom's site. Its record has doubts on 2 of 6 places.", "r²SCAN": 1.71, "PBEsol": 1.59, "RPBE": 1.59}, {"member": "amorphous Ru₅₀Ta₅₀", "note": "In 2 of 6 places it took a host atom's site. Its record has doubts on 1 of 6 places.", "r²SCAN": 1.46, "PBEsol": 1.45, "RPBE": 1.34}, {"member": "amorphous Ru₅₀Ti₅₀", "note": "5 of 6 places gave a value. In 1 of 6 places it took a host atom's site.", "r²SCAN": 1.32, "PBEsol": 1.32, "RPBE": 1.22}, {"member": "amorphous Ru₅₀Zr₅₀", "note": "In 3 of 6 places it took a host atom's site. Its record has doubts on 1 of 6 places.", "RPBE": 1.18}, {"member": "amorphous Ru₇₂B₂₈", "note": "In 3 of 6 places it took a host atom's site. Its record has doubts on 1 of 6 places.", "r²SCAN": 2.29, "PBEsol": 2.41, "RPBE": 2.19}, {"member": "amorphous Ru₈₀P₂₀", "note": "In 3 of 6 places it took a host atom's site. Its record has doubts on 1 of 6 places.", "r²SCAN": 1.33, "PBEsol": 1.42, "RPBE": 1.22}, {"member": "amorphous TaB₂", "note": "In 1 of 6 places it took a host atom's site. Its record has doubts on 1 of 6 places.", "r²SCAN": 3.15, "PBEsol": 3.25, "RPBE": 2.97}, {"member": "amorphous TaC", "note": "Its record has doubts on 4 of 6 places.", "r²SCAN": 2.02, "PBEsol": 2.03, "RPBE": 1.9}, {"member": "amorphous TaN", "r²SCAN": 1.51, "PBEsol": 1.56, "RPBE": 1.39}, {"member": "amorphous Ta₂N", "note": "In 2 of 6 places it took a host atom's site. Its record has doubts on 4 of 6 places.", "PBEsol": 3.12, "RPBE": 2.74}, {"member": "amorphous Ta₃₆Si₁₄N₅₀", "note": "Its record has doubts on 4 of 6 places.", "r²SCAN": 2.04, "PBEsol": 1.88, "RPBE": 1.84}, {"member": "amorphous Ta₃₉Al₁₄N₄₇", "note": "In 2 of 6 places it took a host atom's site.", "PBEsol": 1.9, "RPBE": 1.76}, {"member": "amorphous Ta₄N", "note": "In 1 of 6 places it took a host atom's site. Its record has doubts on 1 of 6 places.", "PBEsol": 2.49}, {"member": "amorphous Ta₄N₅", "note": "Its record has doubts on 1 of 6 places.", "PBEsol": 1.79, "RPBE": 1.67}, {"member": "amorphous Ta₄₀W₃₅Si₂₅", "note": "In 3 of 6 places it took a host atom's site. Its record has doubts on 3 of 6 places.", "r²SCAN": 2.29, "PBEsol": 2.21, "RPBE": 2.17}, {"member": "amorphous Ta₅₀N₃₂O₁₈", "note": "Its record has doubts on 1 of 5 places.", "r²SCAN": 0.93, "PBEsol": 0.96, "RPBE": 0.83}, {"member": "amorphous Ta₅₀Si₂₀N₃₀", "note": "In 2 of 6 places it took a host atom's site. Its record has doubts on 3 of 6 places.", "RPBE": 1.86}, {"member": "amorphous Ta₇₅Si₂₅", "note": "In 2 of 6 places it took a host atom's site. Its record has doubts on 2 of 6 places.", "r²SCAN": 1.43, "PBEsol": 1.33, "RPBE": 1.27}, {"member": "amorphous TiB₂", "note": "In 3 of 6 places it took a host atom's site. Its record has doubts on 3 of 6 places.", "r²SCAN": 2.78, "PBEsol": 2.89, "RPBE": 2.65}, {"member": "amorphous TiN", "note": "3 of 4 places gave a value. Its record has doubts on 2 of 4 places.", "PBEsol": 2.22, "RPBE": 2.15}, {"member": "amorphous TiSi", "note": "In 2 of 6 places it took a host atom's site.", "r²SCAN": 1.38, "PBEsol": 1.34, "RPBE": 1.25}, {"member": "amorphous Ti₃₅Al₁₅N₅₀", "note": "5 of 6 places gave a value. Its record has doubts on 1 of 6 places.", "r²SCAN": 2.48, "PBEsol": 2.32, "RPBE": 2.2}, {"member": "amorphous Ti₃₅Si₂₂N₄₃"}, {"member": "amorphous Ti₃₇Al₂₇C₃₆", "note": "In 2 of 6 places it took a host atom's site. Its record has doubts on 2 of 6 places.", "r²SCAN": 1.17, "PBEsol": 1.19, "RPBE": 1.13}, {"member": "amorphous Ti₃₈B₂₅N₃₇", "note": "In 1 of 6 places it took a host atom's site. Its record has doubts on 1 of 6 places.", "r²SCAN": 2.13, "PBEsol": 2.14, "RPBE": 1.99}, {"member": "amorphous Ti₄₂C₁₇N₄₁", "note": "In 1 of 6 places it took a host atom's site.", "r²SCAN": 1.54, "PBEsol": 1.53, "RPBE": 1.53}, {"member": "amorphous Ti₄₂Si₈N₅₀", "note": "Its record has doubts on 1 of 6 places.", "r²SCAN": 1.43, "PBEsol": 1.32, "RPBE": 1.37}, {"member": "amorphous Ti₄₇N₃₃O₂₀", "note": "In 1 of 6 places it took a host atom's site. Its record has doubts on 2 of 6 places.", "r²SCAN": 1.41, "PBEsol": 1.44, "RPBE": 1.37}, {"member": "amorphous Ti₆₀Ni₄₀"}, {"member": "amorphous VN"}, {"member": "amorphous WN", "r²SCAN": 1.33, "PBEsol": 1.39, "RPBE": 1.25}, {"member": "amorphous WSi₂", "note": "In 1 of 6 places it took a host atom's site. Its record has doubts on 2 of 6 places.", "r²SCAN": 1.52, "PBEsol": 1.49, "RPBE": 1.38}, {"member": "amorphous W₂C", "note": "In 4 of 6 places it took a host atom's site. Its record has doubts on 1 of 6 places.", "r²SCAN": 2.82, "PBEsol": 2.79, "RPBE": 2.63}, {"member": "amorphous W₂N", "note": "In 2 of 6 places it took a host atom's site. Its record has doubts on 2 of 6 places.", "r²SCAN": 1.41, "PBEsol": 1.46, "RPBE": 1.3}, {"member": "amorphous W₃₆Si₁₄N₅₀", "note": "In 1 of 6 places it took a host atom's site. Its record has doubts on 3 of 6 places.", "r²SCAN": 1.75, "PBEsol": 1.81, "RPBE": 1.65}, {"member": "amorphous W₃₉Si₂₃N₃₈", "note": "In 1 of 6 places it took a host atom's site. Its record has doubts on 4 of 6 places.", "PBEsol": 1.94, "RPBE": 1.71}, {"member": "amorphous W₄N", "note": "In 2 of 6 places it took a host atom's site. Its record has doubts on 1 of 6 places.", "r²SCAN": 1.95, "PBEsol": 1.97, "RPBE": 1.78}, {"member": "amorphous W₅₀Si₂₀N₃₀", "note": "In 1 of 6 places it took a host atom's site. Its record has doubts on 1 of 6 places.", "PBEsol": 2.41, "RPBE": 2.22}, {"member": "amorphous W₆₄B₂₀N₁₆", "note": "In 3 of 6 places it took a host atom's site. Its record has doubts on 1 of 6 places.", "r²SCAN": 2.79, "PBEsol": 2.71, "RPBE": 2.61}, {"member": "amorphous ZrB₂", "note": "In 2 of 6 places it took a host atom's site.", "PBEsol": 2.39, "RPBE": 2.23}, {"member": "amorphous Zr₄₁Si₁₁N₄₈", "note": "Its record has doubts on 2 of 6 places.", "r²SCAN": 1.17, "PBEsol": 1.08, "RPBE": 1.08}]}, {"quantity": "the mean energy at that hop's top, against the guest's element, in eV", "methods_and_checks": [{"for": ["amorphous Al₆₀Ti₄₀", "amorphous Co₅₀Ta₅₀", "amorphous Co₅₀Zr₅₀", "amorphous Co₅₅W₄₅", "amorphous Cu₅₀Ta₅₀", "amorphous Cu₅₀Zr₅₀", "amorphous Ir₄₅Ta₅₅", "amorphous Ni₅₀Ta₅₀", "amorphous Ni₅₀Zr₅₀", "amorphous Ni₅₅W₄₅", "amorphous Ni₆₀Nb₄₀", "amorphous Ru₅₀Ta₅₀", "amorphous Ru₅₀Ti₅₀", "amorphous Ru₅₀Zr₅₀", "amorphous Ti₆₀Ni₄₀"], "about": "Plane-wave PAW DFT, on paths that a learned potential proposed, in cells of 100 to 120 atoms that learned potentials quenched. The other methods are single points on them, and PBEsol's and RPBE's are scaled to their own volumes. This missed its check. In 16 scored cases in glasses of metals alone, the main method's mean barrier was on average 48% from the measured activation energy of diffusion (Hahn et al., 1987; Dörner and Mehrer, 1991; Sharma et al., 1994; Faupel et al., 2003; Rigoni et al., 2024), and too low in all, where our mark was 20%. So these single hops' barriers and rates shouldn't be taken for those of long-range diffusion. Changes between guests in one glass were off by a mean of 0.18 eV, or 65% of their measured size, and 8 of the 8 over 0.3 eV had the right sign. Ag's mean barrier in CuZr was 32% over a doubtful measurement that we had set aside beforehand. No solution energy was checked. Sites differ, so in nitrides and carbides a case's mean solution energy has a standard error of about 0.24 eV (34% of its typical size), and its mean barrier one of 0.23 eV (18%). In other hosts those are 0.16 eV (26%) and 0.18 eV (16%)."}, {"for": ["amorphous Co₂₀Fe₆₀B₂₀", "amorphous Co₆₉W₁₄P₁₇", "amorphous Ni₈₀P₂₀", "amorphous Pd₈₀Si₂₀", "amorphous Ru₇₂B₂₈", "amorphous Ru₈₀P₂₀"], "about": "Plane-wave PAW DFT, on paths that a learned potential proposed, in cells of 100 to 120 atoms that learned potentials quenched. The other methods are single points on them, and PBEsol's and RPBE's are scaled to their own volumes. This missed its check. In 16 scored cases in Pd–Cu–Si and Fe–Ni–B glasses, the main method's mean barrier was on average 58% from the measured activation energy of diffusion (as tabulated by Faupel et al., Rev. Mod. Phys., 2003), and too low in all, where our mark was 25%. So these single hops' barriers and rates shouldn't be taken for those of long-range diffusion. Changes between guests in one glass were off by a mean of 0.84 eV, or 95% of their measured size, and 29 of the 45 over 0.3 eV had the right sign. No solution energy was checked. Sites differ, so in nitrides and carbides a case's mean solution energy has a standard error of about 0.24 eV (34% of its typical size), and its mean barrier one of 0.23 eV (18%). In other hosts those are 0.16 eV (26%) and 0.18 eV (16%)."}, {"for": ["amorphous Hf₄₁Si₁₁N₄₈", "amorphous MoN", "amorphous Mo₂C", "amorphous Mo₃₆Si₁₈N₄₆", "amorphous NbN", "amorphous Ru₃₇Ta₃₇N₂₆", "amorphous Ru₄₆W₂₈N₂₆", "amorphous TaB₂", "amorphous TaC", "amorphous TaN", "amorphous Ta₂N", "amorphous Ta₃₆Si₁₄N₅₀", "amorphous Ta₃₉Al₁₄N₄₇", "amorphous Ta₄N", "amorphous Ta₄N₅", "amorphous Ta₄₀W₃₅Si₂₅", "amorphous Ta₅₀N₃₂O₁₈", "amorphous Ta₅₀Si₂₀N₃₀", "amorphous Ta₇₅Si₂₅", "amorphous TiB₂", "amorphous TiN", "amorphous TiSi", "amorphous Ti₃₅Al₁₅N₅₀", "amorphous Ti₃₅Si₂₂N₄₃", "amorphous Ti₃₇Al₂₇C₃₆", "amorphous Ti₃₈B₂₅N₃₇", "amorphous Ti₄₂C₁₇N₄₁", "amorphous Ti₄₂Si₈N₅₀", "amorphous Ti₄₇N₃₃O₂₀", "amorphous VN", "amorphous WN", "amorphous WSi₂", "amorphous W₂C", "amorphous W₂N", "amorphous W₃₆Si₁₄N₅₀", "amorphous W₃₉Si₂₃N₃₈", "amorphous W₄N", "amorphous W₅₀Si₂₀N₃₀", "amorphous W₆₄B₂₀N₁₆", "amorphous ZrB₂", "amorphous Zr₄₁Si₁₁N₄₈"], "about": "Plane-wave PAW DFT, on paths that a learned potential proposed, in cells of 100 to 120 atoms that learned potentials quenched. The other methods are single points on them, and PBEsol's and RPBE's are scaled to their own volumes. This missed its check. It rests on three loose measurements of Cu's activation energy, with a mark of 25% on average. The last probably includes the energy of solution, and our mean top over the element is 58% under it. We found no value that we could use for amorphous Ta–N, Ta–Si–N, Ti–Si–N, W–N or a carbide. In 32 scored cases in metallic glasses the same barrier was on average 53% off, and too low in all. So these single hops' barriers and rates shouldn't be taken for those of long-range diffusion. No solution energy was checked. Sites differ, so in nitrides and carbides a case's mean solution energy has a standard error of about 0.24 eV (34% of its typical size), and its mean barrier one of 0.23 eV (18%). In other hosts those are 0.16 eV (26%) and 0.18 eV (16%)."}]}]}